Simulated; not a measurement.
{"step": "cyclo[CH(O)CHCHCHCH]* → CHCHCHCHCHO*", "face": "Pt(111)", "about": "Part of a network of reactions for the thermal atomic layer deposition of Pt on itself. The slab was cut from the crystal at rev-vdW-DF2's lattice (a = 3.954 Å), and is 6.8 Å thick, with its lowest 50% of atoms held. In rev-vdW-DF2's tests of this slab with Cl, CO and an adatom, a finer k-mesh than the energies' moved an energy of adsorption by up to 0.02 eV (1.5%), a wider cell (where the site was the same) by 0.03 eV (1.7%), and more held layers by 0.04 eV (2.7%), where the percentages are of those energies' mean size.", "method": "Plane-wave PAW DFT in our DFT code. rev-vdW-DF2 made the structures and vibrations, from starts that learned potentials proposed, and r²SCAN+rVV10, optB88-vdW and RPBE are single points on those structures. optB88-vdW is close kin to rev-vdW-DF2, so their agreement shows little, and RPBE has no dispersion, so it binds large fragments too weakly. A star marks what is adsorbed. Each fragment is alone in its cell on a clean face, where a film that grows is crowded and rough. Energies are electronic, with no zero-point energy unless they say so. The slab is Pt76, with its lowest 38 atoms held, in a cell of 1.29 nm² by 22.5 Å, with a dipole correction. Its k-mesh is 2×2 shifted for structures and 3×3 shifted for energies, which are extrapolated from a Gaussian smearing of 0.2 eV. Each energy had a search for lower electronic states. rev-vdW-DF2's also tested for a magnet, and the other methods have spin only where it found one. Wavenumbers are with the slab held still, so by the reduced mass the stretch of a bond to one of its atoms is too low, by up to about half where that atom is much the lighter. Reactants and products are each at their lowest found, and apart, from runs that aren't among those timed here. Atoms count as bonded within 1.22 times the sum of their covalent radii plus 0.1 Å, and hollows of different stacking aren't told apart.", "search": "The learned potential PET-MAD began 18 scans and 40 guesses with the bonds half made, and refined the lowest, which it also tried at 24 other places. Another learned potential climbed from 32 copies of the lowest tops. DFT tried 3 of the lowest paths, and a lower one may exist. Moves between sites and conformers are taken to be faster than the step. One calculator jumped between all these structures, which is the likely cause of any warning on its trajectory's energy.", "known_errors": ["Against 15 barriers of small molecules on Ru, Rh, Ir and NiAl, derived from measurements (three are those of functionals that match molecular beams, one of them RPBE), the mean absolute error was 0.41 eV (46% of the mean size) in rev-vdW-DF2, 0.50 (55%) in r²SCAN+rVV10, 0.35 (39%) in optB88-vdW and 0.16 (18%) in RPBE. On average rev-vdW-DF2 put the 7 from the gas 0.56 eV (77%) too low, the 5 splittings on the surface 0.29 eV (31%) too low and the 3 recombinations 0.28 eV (22%) too high. In rev-vdW-DF2, 29 differences between them of over 0.2 eV (0.87 on average) were 58% off, and 86% had the right sign. So rev-vdW-DF2 missed our pass mark (0.2 eV and 25%, with differences under 50% off and 85% right in sign). RPBE met it. Trends between faces are barely tested. No measured case had a halogen, a precursor or a large ligand, or was on Mo or a silicide.", "A random 162 steps were searched again on PET-MAD alone, about three times as hard and from another seed. In rev-vdW-DF2 its top was over 0.1 eV lower (about 14% of a typical barrier) in 24, and that much higher in 11. Only 10 of the lower ones were converged saddles that lead to the products, and those were at most 0.5 eV lower.", "As a test of the program alone, VASP made r²SCAN+rVV10 single points on the same structures for 1099 steps of smaller fragments without spin. Its barriers differed from our DFT code's by a mean 0.004 eV (0.6% of their mean size), and by at most 0.03."], "outcome": "The top is a saddle that was converged on DFT's forces, with a negative curvature along its mode. DFT relaxations from its two sides gave the structures before and after it. Those could stop at 0.05 eV/Å, so either may be a shelf and no true minimum.", "top_above_the_reactants_eV": {"rev-vdW-DF2": 0.86, "r²SCAN+rVV10": 0.92, "optB88-vdW": 0.84, "RPBE": 0.86, "range": "0.08 eV, 9% of their mean size (0.08 eV without RPBE)"}, "reaction_energy_eV": {"rev-vdW-DF2": -0.12, "r²SCAN+rVV10": -0.13, "optB88-vdW": -0.18, "RPBE": -0.35, "range": "0.23 eV, 118% of their mean size (0.06 eV without RPBE)", "signs": "agree"}, "rates": {"about": "By transition-state theory, at kT/h over the highest in free energy of the top and the two sides, with no tunnelling, diffusion or count of equivalent paths. Where two fragments meet, a constant is per site, and is to be multiplied by both coverages. The adsorbate's atoms vibrate harmonically on a rigid slab, with imaginary modes and those under 50 cm⁻¹ raised to that, which understates the entropy of what is loosely bound.", "°C": [200, 300, 400], "forward": {"rev-vdW-DF2_zero_point_change_to_the_top_eV": -0.09, "rev-vdW-DF2_prefactor_over_the_top_at_300_°C_per_s": "1.9e+13", "log10_rate_constant_per_s": {"rev-vdW-DF2": [5.0, 6.6, 7.6], "r²SCAN+rVV10": [4.3, 6.0, 7.1], "optB88-vdW": [5.2, 6.7, 7.7], "RPBE": [5.0, 6.5, 7.6], "range": [0.9, 0.7, 0.6], "range_without_RPBE": [0.9, 0.7, 0.6]}}, "backward": {"rev-vdW-DF2_zero_point_change_to_the_top_eV": -0.03, "rev-vdW-DF2_prefactor_over_the_top_at_300_°C_per_s": "9.4e+11", "log10_rate_constant_per_s": {"rev-vdW-DF2": [1.9, 3.6, 4.9], "r²SCAN+rVV10": [1.1, 3.0, 4.4], "optB88-vdW": [1.4, 3.3, 4.6], "RPBE": [-0.6, 1.6, 3.1], "range": [2.5, 2.0, 1.8], "range_without_RPBE": [0.8, 0.6, 0.5]}}}, "in_rev-vdW-DF2": {"apart": {"cyclo[CH(O)CHCHCHCH]*": "O to 1 Pt; C to 1 Pt (×4)", "CHCHCHCHCHO*": "C to 2 Pt; C to 1 Pt (×3)"}, "along_the_path": {"before": {"eV_against_the_top_on_the_structures_mesh": -0.84, "parting_C2–C10_Å": 1.55, "bonded": "O to 1 Pt; C to 1 Pt (×4)"}, "top": {"eV_against_the_top_on_the_structures_mesh": 0.0, "parting_C2–C10_Å": 2.18, "bonded": "O to 1 Pt; C to 1 Pt (×4)"}, "after": {"eV_against_the_top_on_the_structures_mesh": -0.89, "parting_C2–C10_Å": 2.75, "bonded": "O to 1 Pt; C to 1 Pt (×4); C to 2 Pt"}}, "at_the_top": {"bonds_to_the_slab_Å": {"O1–Pt(s)": [2.12], "C4–Pt(s)": [2.08], "C6–Pt(s)": [2.24], "C8–Pt(s)": [2.21], "C10–Pt(s)": [2.0]}, "own_bonds_Å": {"O1–C2": 1.28, "C2–C4": 1.51, "C4–C6": 1.48, "C6–C8": 1.44, "C8–C10": 1.45}, "bader_charge_e": -0.18, "bader_charges_e": {"O1": -1.01, "C2": 0.76, "C4": -0.04, "C6": -0.05, "C8": -0.05, "C10": -0.14}, "work_function_eV": {"clean": 5.95, "with_it": 4.99}, "d_band_centre_of_the_bonded_atoms_when_clean_eV": -2.18, "largest_move_of_a_slab_atom_Å": 0.21, "wavenumbers_cm-1": "417i 120 141 163 294 340 348 399 460 518 579 604 682 746 805 835 887 921 955 961 1008 1078 1149 1223 1275 1312 1335 1353 2884 2958 3016 3044 3077", "structure_Å": "O1 0.00 0.00 2.15; C2 -1.23 -0.01 2.53; H3 -1.37 -0.37 3.56; C4 -2.27 0.96 2.05; H5 -2.14 1.96 2.51; C6 -3.64 0.41 2.17; H7 -4.44 1.01 2.61; C8 -3.70 -1.03 2.20; H9 -4.49 -1.53 2.76; C10 -2.45 -1.71 1.92; H11 -2.21 -2.61 2.50; Pt(s) 0.45 0.17 0.09; Pt(s) -2.11 1.34 0.01; Pt(s) -4.38 -0.35 0.20; Pt(s) -1.79 -1.60 0.04"}}, "run_times": ["a search for a fragment's poses with the learned potential PET-MAD (87 atoms): 1,095 s on 16 vCPUs (Intel Xeon).", "a search for a step's saddles with the learned potential PET-MAD (87 atoms): 713 s on 16 vCPUs (Intel Xeon).", "rev-vdW-DF2 search for a saddle and its ends in our DFT code, with the learned potential PET-MAD choosing the steps (87 atoms): 1,314 s on 16 vCPUs (AMD EPYC).", "rev-vdW-DF2 relaxation of a slab in our DFT code (76 atoms): 85 s on 16 vCPUs (Intel Xeon).", "rev-vdW-DF2 single point on a slab in our DFT code, with a search for lower electronic states, 3 runs (76 to 87 atoms): 46 to 791 s each on 16 vCPUs (AMD EPYC, Intel Xeon).", "r²SCAN+rVV10 single point on a slab in our DFT code, with a search for lower electronic states, 2 runs (76 to 87 atoms): 208 to 493 s each on 16 vCPUs (AMD EPYC, Intel Xeon).", "optB88-vdW single point on a slab in our DFT code, with a search for lower electronic states, 2 runs (76 to 87 atoms): 71 to 105 s each on 16 vCPUs (AMD EPYC).", "RPBE single point on a slab in our DFT code, with a search for lower electronic states, 2 runs (76 to 87 atoms): 57 to 78 s each on 16 vCPUs (AMD EPYC).", "searches for saddles and their ends with a learned potential, and not DFT (87 atoms): 15 s on one shared H100.", "rev-vdW-DF2 force constants of an adsorbate by finite differences in our DFT code, 2 runs (87 atoms): 844 to 2,805 s each on 16 vCPUs (AMD EPYC, Intel Xeon)."]}